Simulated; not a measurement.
{"series": "Core levels after adsorption of OHx on bare monoclinic HfO₂(001)", "what_changes": "the number of H", "about": "These values are gathered from the members' own records, and the series may have further members that aren't given here. A pair of members is compared in the methods that have both. The methods disagree on it if two put it in opposite orders, each by more than any stated margin, and it's otherwise too close to tell if one is within that margin. Signs are counted likewise. A percentage is null where the mean size is within the margin. Agreement between methods doesn't show that they're right.", "quantities": [{"quantity": "O 1s binding energy from the clean face's vacuum level, in eV", "methods_and_checks": ["Plane-wave PAW DFT in VASP 6.6.1, as the difference of total energies with and without a core hole, corrected on a surface for the hole's periodic images. Each functional takes the same structure, which r²SCAN+rVV10 in our DFT code relaxed, mostly from a learned potential's proposal. Each element's binding energies are tied to one measured line, so the functionals' agreement on their size shows little, and it's their changes between members that test them. The runs have a frozen core, and on our test molecules r²SCAN's 2p shifts of Al, Si, P and S were on average 6 to 7% larger than all-electron PySCF's, by up to 0.6 eV, and some metals' were off by as large a share or more. A small shift whose initial- and final-state parts nearly cancel can be off by a larger one. A member with unlike atoms of an element gives the sort that its note names. Unless the quantity names an element, that atom can be of another element from one member to the next, as the one that binds comes first. Outside metals each face has its own zero, its vacuum level, so a change of binding energy between faces includes that of their potentials, and spectra wouldn't show it as it stands. Members can differ in their site and coverage, and their own records have the known errors."], "members": [{"member": "O", "note": "1s of O, bonded to O and 2 Hf of the surface; its own record has a doubt; its sort is unchecked against measurements. Its energy was slow to settle, probably as electrons drifted into a level that the hole pulls down, so every functional's value may include some or all of that transfer.", "r²SCAN": 537.83, "HSE06": 537.92, "PBEsol": 537.91}, {"member": "H2O", "note": "1s of O in H2O, bonded to 2 H, and to 2 Hf of the surface; its sort is unchecked against measurements", "r²SCAN": 539.93, "HSE06": 539.94, "PBEsol": 539.82}], "agreement": {"margin": 0.1, "all methods": {"on_each_member's_sign": {"agree": 2, "disagree": 0}, "on_each_pair's_order": {"agree": 1, "disagree": 0}}, "HSE06 against r²SCAN": {"on_each_member's_sign": {"agree": 2, "disagree": 0}, "on_each_pair's_order": {"agree": 1, "disagree": 0}, "mean_difference": 0.05, "mean_absolute_difference_as_percent_of_the_mean_size": 0.0, "mean_absolute_difference_in_changes_between_members_as_percent_of_their_mean_size": 3.8}, "PBEsol against r²SCAN": {"on_each_member's_sign": {"agree": 2, "disagree": 0}, "on_each_pair's_order": {"agree": 1, "disagree": 0}, "mean_difference": -0.015, "mean_absolute_difference_as_percent_of_the_mean_size": 0.0, "mean_absolute_difference_in_changes_between_members_as_percent_of_their_mean_size": 9.0}}}, {"quantity": "shift from the substrate's own line, of a surface atom that the species has changed, in eV", "methods_and_checks": ["Plane-wave PAW DFT in VASP 6.6.1, as the difference of total energies with and without a core hole, corrected on a surface for the hole's periodic images. Each functional takes the same structure, which r²SCAN+rVV10 in our DFT code relaxed, mostly from a learned potential's proposal. Each element's binding energies are tied to one measured line, so the functionals' agreement on their size shows little, and it's their changes between members that test them. The runs have a frozen core, and on our test molecules r²SCAN's 2p shifts of Al, Si, P and S were on average 6 to 7% larger than all-electron PySCF's, by up to 0.6 eV, and some metals' were off by as large a share or more. A small shift whose initial- and final-state parts nearly cancel can be off by a larger one. A member with unlike atoms of an element gives the sort that its note names. Unless the quantity names an element, that atom can be of another element from one member to the next, as the one that binds comes first. Outside metals each face has its own zero, its vacuum level, so a change of binding energy between faces includes that of their potentials, and spectra wouldn't show it as it stands. Members can differ in their site and coverage, and their own records have the known errors."], "members": [{"member": "O", "note": "4f7/2 of surface Hf bonded to 6 O, and to O of the species; its sort is unchecked against measurements", "r²SCAN": -0.02, "HSE06": -0.02, "PBEsol": -0.02}, {"member": "H2O", "note": "4f7/2 of surface Hf bonded to 5 O, and to O of the species; its sort is unchecked against measurements", "r²SCAN": 0.14, "HSE06": 0.16, "PBEsol": 0.15}], "agreement": {"margin": 0.1, "all methods": {"on_each_member's_sign": {"agree": 1, "disagree": 0, "too_close_to_tell": 1}, "on_each_pair's_order": {"agree": 1, "disagree": 0}}, "HSE06 against r²SCAN": {"on_each_member's_sign": {"agree": 1, "disagree": 0, "too_close_to_tell": 1}, "on_each_pair's_order": {"agree": 1, "disagree": 0}, "mean_difference": 0.01, "mean_absolute_difference_as_percent_of_the_mean_size": null, "mean_absolute_difference_in_changes_between_members_as_percent_of_their_mean_size": 12.5}, "PBEsol against r²SCAN": {"on_each_member's_sign": {"agree": 1, "disagree": 0, "too_close_to_tell": 1}, "on_each_pair's_order": {"agree": 1, "disagree": 0}, "mean_difference": 0.005, "mean_absolute_difference_as_percent_of_the_mean_size": null, "mean_absolute_difference_in_changes_between_members_as_percent_of_their_mean_size": 6.2}}}]}